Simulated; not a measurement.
{"formula": "BaSrIn4", "space_group": "P-6m2", "property": "Bader charges", "method": {"name": "r²SCAN, with Bader's analysis of the density", "program": "our DFT code", "known_error": "In our tests on over 100 crystals, our DFT code's and VASP's mean charges of an element differed by 0.01 e in the median, and by about 0.3 e at most, in perchlorates, where our DFT code's match a calculation with all the electrons."}, "notes": ["Sites are numbered by element in the order of the structure's list, and are given only where an element's atoms differ by 0.05 e or more.", "A Bader charge is not an oxidation state: in a salt it's usually smaller, and in an alloy it also counts how the atoms share the space.", "Our own script averages the atoms' charges, and gives any maximum of the density on a bond between two like atoms of a non-metal or metalloid to those atoms.", "Electrons between the atoms, as in an electride, count as an atom's unless the density has a maximum there."], "values": {"mean_charges_e": {"Ba": 1.15, "Sr": 1.33, "In": -0.62}, "charges_of_unlike_sites_e": {"In1": -0.58, "In2": -0.66}, "mean_basin_volumes_Å3": {"Ba": 28.9, "Sr": 21.1, "In": 34.8}}, "structure": {"cell": {"a": 5.115, "c": 8.347}, "sites": [["Ba", "1a", 0, 0, 0], ["Sr", "1b", 0, 0, 0.5], ["In", "2h", "1/3", "2/3", 0.2146], ["In", "2i", "2/3", "1/3", 0.3047]], "relaxed_in": "r²SCAN", "starting_structure": "a calculated one from the Open Quantum Materials Database"}, "ground_state": {"method": "r²SCAN", "program": "our DFT code", "energy_above_hull_meV_per_atom": 9, "magnetic_order": "none"}, "run_times": {"this_property": ["Our DFT code, r²SCAN single point with Bader charges (6 atoms, 600 k-points): 19 s on 4 vCPUs (AMD EPYC)."]}}